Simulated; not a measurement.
{"material": "amorphous Si₀.₈Ti₀.₂O₁.₂₂N₀.₅₂ on 4H-SiC", "family": "amorphous insulators on GaN and silicon carbide", "design": {"channel": "4H-SiC", "host": "Si", "guest": "Ti", "share": 0.2, "nitrogen": 0.3}, "what": "one periodic stack of amorphous Si₀.₈Ti₀.₂O₁.₂₂N₀.₅₂ and 4H-SiC(0001), with two interfaces", "formula": "Ti8C120H24N24O56Si152", "method": "Quenched from the melt with the learned potential PET-MAD, and partly relaxed in r²SCAN with the channel's inner planes held. The barriers use this stack's line-up, HSE06 edges for the channel, and dielectric-dependent PBE0 edges for the vibrating glass. The channel is two mirrored halves, whose backs are capped with hydrogen and face each other across a gap.", "check_against_measurements": {"summary": "Barriers for holes were compared with 18 photoemission values from three groups, mostly of simple oxides on GaN. A change of insulator within one group's values was 0.63 eV off, against 1.03 eV for predicting no change, but among the metal oxides alone it was hardly better than predicting no change. Barriers for electrons failed the same check (1.6 eV off, no better than no change), and oxynitrides, the interface's own dipole and the other properties are unchecked.", "properties": {"barrier for holes": {"bar": "missed, with an error in a change of 0.63 eV, where 0.5 was allowed and predicting no change gives 1.03", "least_change_taken_as_resolved": "0.65 eV"}}, "failed": {"barrier for electrons": "an error in a change of 1.63 eV, against a bar of 0.50 and 1.60 for predicting no change"}}, "known_limit": "Against 12 measured cases on GaN and SiC, ten of this method's conduction edges were within about 0.8 eV, as often high as low. MgO's was about 3 eV too low, and that of an oxide of Al and Ti 1.5 eV too high. So a change in the barrier for electrons between insulators was no better than predicting none.", "caveats": ["By our own rule, a cell is partly crystallised if its cations' strongest Bragg peak is over half a perfect crystal's. Glassy ones have 0.15 to 0.4 of it, and some lie between.", "The hybrid's gaps of these glasses can miss those of real films by about 2 eV either way. Silica's is 9.9 eV against a measured 8.9 (Afanas'ev and Stesmans, 2000), and MgO's barriers on GaN are 2.3 eV for holes and 0.1 for electrons, against a measured 1.2 and 2.8 (Supardan and colleagues, 2019)."], "against_photoemission": "This very pair wasn't compared. In the check's SiO₂ on 4H-SiC, the insulator's conduction edge over the channel's valence edge is 0.13 eV above one group's measured value, and the barrier for holes is 0.88 eV above one group's measured value. Nitrogen moves the valence edge, and this design may miss by another amount.", "quench_ps": 13.8, "partly_crystallised": false, "strongest_bragg_peak_of_the_cations": 0.193, "barriers_ev": {"electrons": 1.106, "holes": 1.196}, "r2scan_gap_at_one_k_point_ev": 1.319, "largest_force_left_ev_angstrom": 0.051, "structure_from_learned_potential": {"lattice_angstrom": [[9.228, 5.328, 0.0], [-9.228, 5.328, 0.0], [0.0, 0.0, 45.073]], "sites_fractional": [["Si", 0.0091, 0.5153, 0.6047], ["Si", 0.1686, 0.8404, 0.6069], ["Si", 0.0056, 0.0077, 0.6057], ["Si", 0.1664, 0.3385, 0.608], ["Si", 0.3377, 0.6688, 0.6096], ["Si", 0.3367, 0.1708, 0.6075], ["Si", 0.5084, 0.5017, 0.6087], ["Si", 0.6745, 0.8421, 0.6088], ["Si", 0.4984, 0.001, 0.6105], ["Si", 0.6833, 0.3437, 0.6115], ["Si", 0.8353, 0.6761, 0.6065], ["Si", 0.8374, 0.1691, 0.6066], ["C", 0.1771, 0.6767, 0.5928], ["C", 0.3369, 0.0048, 0.5941], ["C", 0.1721, 0.1751, 0.5934], ["C", 0.338, 0.5015, 0.5957], ["C", 0.5038, 0.8374, 0.5959], ["C", 0.5097, 0.3357, 0.5958], ["C", 0.6671, 0.6719, 0.5939], ["C", 0.8378, 0.0051, 0.5927], ["C", 0.6686, 0.1699, 0.5967], ["C", 0.8372, 0.5079, 0.5938], ["C", 0.0021, 0.8391, 0.5926], ["C", 0.0016, 0.3405, 0.5936], ["Si", 0.1692, 0.6688, 0.5516], ["Si", 0.3342, 0.0006, 0.5522], ["Si", 0.1678, 0.1684, 0.5518], ["Si", 0.3343, 0.5002, 0.5528], ["Si", 0.5003, 0.834, 0.553], ["Si", 0.5023, 0.3336, 0.5529], ["Si", 0.6662, 0.6677, 0.5521], ["Si", 0.8336, 0.0004, 0.5515], ["Si", 0.6661, 0.1673, 0.5531], ["Si", 0.8329, 0.5007, 0.5519], ["Si", 0.0002, 0.834, 0.5514], ["Si", 0.0002, 0.3342, 0.5517], ["C", 0.1667, 0.5, 0.5383], ["C", 0.3333, 0.8333, 0.5383], ["C", 0.1667, 1.0, 0.5383], ["C", 0.3333, 0.3333, 0.5383], ["C", 0.5, 0.6667, 0.5383], ["C", 0.5, 0.1667, 0.5383], ["C", 0.6667, 0.5, 0.5383], ["C", 0.8333, 0.8333, 0.5383], ["C", 0.6667, 1.0, 0.5383], ["C", 0.8333, 0.3333, 0.5383], ["C", 0.0, 0.6667, 0.5383], ["C", 0.0, 0.1667, 0.5383], ["Si", 0.1667, 0.5, 0.4963], ["Si", 0.3333, 0.8333, 0.4963], ["Si", 0.1667, 1.0, 0.4963], ["Si", 0.3333, 0.3333, 0.4963], ["Si", 0.5, 0.6667, 0.4963], ["Si", 0.5, 0.1667, 0.4963], ["Si", 0.6667, 0.5, 0.4963], ["Si", 0.8333, 0.8333, 0.4963], ["Si", 0.6667, 1.0, 0.4963], ["Si", 0.8333, 0.3333, 0.4963], ["Si", 0.0, 0.6667, 0.4963], ["Si", 0.0, 0.1667, 0.4963], ["C", 0.1667, 0.6667, 0.4823], ["C", 0.3333, 0.0, 0.4823], ["C", 0.1667, 0.1667, 0.4823], ["C", 0.3333, 0.5, 0.4823], ["C", 0.5, 0.8333, 0.4823], ["C", 0.5, 0.3333, 0.4823], ["C", 0.6667, 0.6667, 0.4823], ["C", 0.8333, 0.0, 0.4823], ["C", 0.6667, 0.1667, 0.4823], ["C", 0.8333, 0.5, 0.4823], ["C", 0.0, 0.8333, 0.4823], ["C", 0.0, 0.3333, 0.4823], ["Si", 0.1667, 0.6667, 0.4404], ["Si", 0.3333, 0.0, 0.4404], ["Si", 0.1667, 0.1667, 0.4404], ["Si", 0.3333, 0.5, 0.4404], ["Si", 0.5, 0.8333, 0.4404], ["Si", 0.5, 0.3333, 0.4404], ["Si", 0.6667, 0.6667, 0.4404], ["Si", 0.8333, 0.0, 0.4404], ["Si", 0.6667, 0.1667, 0.4404], ["Si", 0.8333, 0.5, 0.4404], ["Si", 0.0, 0.8333, 0.4404], ["Si", 0.0, 0.3333, 0.4404], ["C", 1.0, 0.5, 0.4266], ["C", 0.1667, 0.8333, 0.4266], ["C", 0.0, 0.0, 0.4266], ["C", 0.1667, 0.3333, 0.4266], ["C", 0.3333, 0.6667, 0.4266], ["C", 0.3333, 0.1667, 0.4266], ["C", 0.5, 0.5, 0.4266], ["C", 0.6667, 0.8333, 0.4266], ["C", 0.5, 1.0, 0.4266], ["C", 0.6667, 0.3333, 0.4266], ["C", 0.8333, 0.6667, 0.4266], ["C", 0.8333, 0.1667, 0.4266], ["Si", 1.0, 0.5, 0.3845], ["Si", 0.1667, 0.8333, 0.3845], ["Si", 0.0, 0.0, 0.3845], ["Si", 0.1667, 0.3333, 0.3845], ["Si", 0.3333, 0.6667, 0.3845], ["Si", 0.3333, 0.1667, 0.3845], ["Si", 0.5, 0.5, 0.3845], ["Si", 0.6667, 0.8333, 0.3845], ["Si", 0.5, 1.0, 0.3845], ["Si", 0.6667, 0.3333, 0.3845], ["Si", 0.8333, 0.6667, 0.3845], ["Si", 0.8333, 0.1667, 0.3845], ["C", 0.1667, 0.6667, 0.3706], ["C", 0.3333, 0.0, 0.3706], ["C", 0.1667, 0.1667, 0.3706], ["C", 0.3333, 0.5, 0.3706], ["C", 0.5, 0.8333, 0.3706], ["C", 0.5, 0.3333, 0.3706], ["C", 0.6667, 0.6667, 0.3706], ["C", 0.8333, 0.0, 0.3706], ["C", 0.6667, 0.1667, 0.3706], ["C", 0.8333, 0.5, 0.3706], ["C", 0.0, 0.8333, 0.3706], ["C", 0.0, 0.3333, 0.3706], ["H", 0.1667, 0.6667, 0.3468], ["H", 0.3333, 0.0, 0.3468], ["H", 0.1667, 0.1667, 0.3468], ["H", 0.3333, 0.5, 0.3468], ["H", 0.5, 0.8333, 0.3468], ["H", 0.5, 0.3333, 0.3468], ["H", 0.6667, 0.6667, 0.3468], ["H", 0.8333, 0.0, 0.3468], ["H", 0.6667, 0.1667, 0.3468], ["H", 0.8333, 0.5, 0.3468], ["H", 0.0, 0.8333, 0.3468], ["H", 0.0, 0.3333, 0.3468], ["Si", 0.9956, 0.4993, 0.0006], ["Si", 0.1643, 0.8353, 0.0011], ["Si", 0.9923, 0.9947, 0.0021], ["Si", 0.1584, 0.3306, 0.0], ["Si", 0.3357, 0.6715, 0.9993], ["Si", 0.3268, 0.1647, 0.9986], ["Si", 0.4974, 0.5012, 0.9994], ["Si", 0.6632, 0.8328, 0.0016], ["Si", 0.4993, 0.0185, 0.9968], ["Si", 0.6696, 0.3385, 0.0006], ["Si", 0.8315, 0.6659, 0.0019], ["Si", 0.8283, 0.1605, 0.9982], ["C", 0.1665, 0.6672, 0.0127], ["C", 0.3302, 0.0022, 0.0137], ["C", 0.1618, 0.1656, 0.0135], ["C", 0.3288, 0.4992, 0.0129], ["C", 0.4983, 0.842, 0.0126], ["C", 0.4963, 0.3325, 0.0121], ["C", 0.6626, 0.6647, 0.0146], ["C", 0.8297, 0.9969, 0.0152], ["C", 0.6675, 0.1709, 0.0134], ["C", 0.8328, 0.5018, 0.0159], ["C", 0.9976, 0.833, 0.0155], ["C", 0.9953, 0.3319, 0.0132], ["Si", 0.167, 0.6668, 0.0556], ["Si", 0.3335, 0.0007, 0.0556], ["Si", 0.1661, 0.1665, 0.0559], ["Si", 0.3324, 0.4998, 0.0555], ["Si", 0.4997, 0.836, 0.0552], ["Si", 0.4992, 0.3331, 0.0552], ["Si", 0.6659, 0.666, 0.0562], ["Si", 0.8326, 0.9995, 0.0564], ["Si", 0.6668, 0.1669, 0.0553], ["Si", 0.8332, 0.5, 0.0567], ["Si", 0.9994, 0.8334, 0.0568], ["Si", 0.9989, 0.3328, 0.0556], ["C", 0.1667, 0.5, 0.0697], ["C", 0.3333, 0.8333, 0.0697], ["C", 0.1667, 1.0, 0.0697], ["C", 0.3333, 0.3333, 0.0697], ["C", 0.5, 0.6667, 0.0697], ["C", 0.5, 0.1667, 0.0697], ["C", 0.6667, 0.5, 0.0697], ["C", 0.8333, 0.8333, 0.0697], ["C", 0.6667, 1.0, 0.0697], ["C", 0.8333, 0.3333, 0.0697], ["C", 0.0, 0.6667, 0.0697], ["C", 0.0, 0.1667, 0.0697], ["Si", 0.1667, 0.5, 0.1117], ["Si", 0.3333, 0.8333, 0.1117], ["Si", 0.1667, 1.0, 0.1117], ["Si", 0.3333, 0.3333, 0.1117], ["Si", 0.5, 0.6667, 0.1117], ["Si", 0.5, 0.1667, 0.1117], ["Si", 0.6667, 0.5, 0.1117], ["Si", 0.8333, 0.8333, 0.1117], ["Si", 0.6667, 1.0, 0.1117], ["Si", 0.8333, 0.3333, 0.1117], ["Si", 0.0, 0.6667, 0.1117], ["Si", 0.0, 0.1667, 0.1117], ["C", 0.1667, 0.6667, 0.1257], ["C", 0.3333, 0.0, 0.1257], ["C", 0.1667, 0.1667, 0.1257], ["C", 0.3333, 0.5, 0.1257], ["C", 0.5, 0.8333, 0.1257], ["C", 0.5, 0.3333, 0.1257], ["C", 0.6667, 0.6667, 0.1257], ["C", 0.8333, 0.0, 0.1257], ["C", 0.6667, 0.1667, 0.1257], ["C", 0.8333, 0.5, 0.1257], ["C", 0.0, 0.8333, 0.1257], ["C", 0.0, 0.3333, 0.1257], ["Si", 0.1667, 0.6667, 0.1676], ["Si", 0.3333, 0.0, 0.1676], ["Si", 0.1667, 0.1667, 0.1676], ["Si", 0.3333, 0.5, 0.1676], ["Si", 0.5, 0.8333, 0.1676], ["Si", 0.5, 0.3333, 0.1676], ["Si", 0.6667, 0.6667, 0.1676], ["Si", 0.8333, 0.0, 0.1676], ["Si", 0.6667, 0.1667, 0.1676], ["Si", 0.8333, 0.5, 0.1676], ["Si", 0.0, 0.8333, 0.1676], ["Si", 0.0, 0.3333, 0.1676], ["C", 1.0, 0.5, 0.1814], ["C", 0.1667, 0.8333, 0.1814], ["C", 0.0, 0.0, 0.1814], ["C", 0.1667, 0.3333, 0.1814], ["C", 0.3333, 0.6667, 0.1814], ["C", 0.3333, 0.1667, 0.1814], ["C", 0.5, 0.5, 0.1814], ["C", 0.6667, 0.8333, 0.1814], ["C", 0.5, 1.0, 0.1814], ["C", 0.6667, 0.3333, 0.1814], ["C", 0.8333, 0.6667, 0.1814], ["C", 0.8333, 0.1667, 0.1814], ["Si", 1.0, 0.5, 0.2234], ["Si", 0.1667, 0.8333, 0.2234], ["Si", 0.0, 0.0, 0.2234], ["Si", 0.1667, 0.3333, 0.2234], ["Si", 0.3333, 0.6667, 0.2234], ["Si", 0.3333, 0.1667, 0.2234], ["Si", 0.5, 0.5, 0.2234], ["Si", 0.6667, 0.8333, 0.2234], ["Si", 0.5, 1.0, 0.2234], ["Si", 0.6667, 0.3333, 0.2234], ["Si", 0.8333, 0.6667, 0.2234], ["Si", 0.8333, 0.1667, 0.2234], ["C", 0.1667, 0.6667, 0.2374], ["C", 0.3333, 0.0, 0.2374], ["C", 0.1667, 0.1667, 0.2374], ["C", 0.3333, 0.5, 0.2374], ["C", 0.5, 0.8333, 0.2374], ["C", 0.5, 0.3333, 0.2374], ["C", 0.6667, 0.6667, 0.2374], ["C", 0.8333, 0.0, 0.2374], ["C", 0.6667, 0.1667, 0.2374], ["C", 0.8333, 0.5, 0.2374], ["C", 0.0, 0.8333, 0.2374], ["C", 0.0, 0.3333, 0.2374], ["H", 0.1667, 0.6667, 0.2612], ["H", 0.3333, 0.0, 0.2612], ["H", 0.1667, 0.1667, 0.2612], ["H", 0.3333, 0.5, 0.2612], ["H", 0.5, 0.8333, 0.2612], ["H", 0.5, 0.3333, 0.2612], ["H", 0.6667, 0.6667, 0.2612], ["H", 0.8333, 0.0, 0.2612], ["H", 0.6667, 0.1667, 0.2612], ["H", 0.8333, 0.5, 0.2612], ["H", 0.0, 0.8333, 0.2612], ["H", 0.0, 0.3333, 0.2612], ["O", 0.0452, 0.9366, 0.7413], ["Si", 0.3369, 0.3174, 0.7117], ["Si", 0.821, 0.4994, 0.8482], ["Ti", 0.5089, 0.6724, 0.7856], ["Si", 0.0805, 0.6869, 0.6628], ["O", 0.483, 0.9911, 0.6471], ["O", 0.7586, 0.3729, 0.709], ["N", 0.3767, 0.8902, 0.8563], ["O", 0.7797, 0.942, 0.9129], ["O", 0.9017, 0.0045, 0.7836], ["O", 0.1396, 0.3391, 0.6444], ["Si", 0.2217, 0.4254, 0.7558], ["O", 0.6187, 0.1313, 0.8872], ["O", 0.7555, 0.7034, 0.8901], ["Ti", 0.1864, 0.7111, 0.8551], ["Si", 0.4366, 0.0434, 0.8796], ["Si", 0.8005, 0.9789, 0.9482], ["O", 0.6638, 0.4795, 0.7562], ["O", 0.7738, 0.1075, 0.7499], ["Ti", 0.8504, 0.9808, 0.6727], ["O", 0.9824, 0.5722, 0.7612], ["N", 0.6621, 0.8211, 0.9631], ["O", 0.495, 0.9662, 0.7644], ["N", 0.301, 0.1559, 0.96], ["N", 0.2084, 0.1499, 0.7025], ["Si", 0.6317, 0.362, 0.73], ["N", 0.9288, 0.6164, 0.686], ["O", 0.3643, 0.6763, 0.963], ["N", 0.8358, 0.5008, 0.9131], ["O", 0.5853, 0.7307, 0.7477], ["N", 0.2222, 0.4805, 0.9123], ["Ti", 0.1256, 0.6508, 0.7315], ["N", 0.6684, 0.6506, 0.6933], ["Si", 0.8381, 0.4293, 0.6778], ["N", 0.3405, 0.9932, 0.9105], ["N", 0.3561, 0.452, 0.6878], ["O", 0.6916, 0.3693, 0.9648], ["O", 0.663, 0.4428, 0.8663], ["O", 0.3371, 0.3743, 0.7446], ["O", 0.9312, 0.2794, 0.9107], ["Si", 0.6777, 0.7967, 0.8942], ["O", 0.5098, 0.7974, 0.8133], ["Ti", 0.1745, 0.0228, 0.6672], ["Si", 0.0005, 0.8215, 0.9501], ["Si", 0.8373, 0.504, 0.95], ["N", 0.215, 0.5433, 0.7288], ["O", 0.1293, 0.6766, 0.8164], ["N", 0.963, 0.6557, 0.8628], ["O", 0.1963, 0.6951, 0.6877], ["Si", 0.9934, 0.2705, 0.6644], ["N", 0.9863, 0.9806, 0.9606], ["O", 0.1369, 0.2934, 0.9625], ["Ti", 0.7887, 0.3019, 0.8931], ["Si", 0.4984, 0.3371, 0.8805], ["O", 0.5617, 0.0402, 0.7083], ["O", 0.7038, 0.8671, 0.6445], ["O", 0.7293, 0.3664, 0.6484], ["Si", 0.4613, 0.1738, 0.8222], ["O", 0.3219, 0.0835, 0.7526], ["O", 0.4906, 0.3162, 0.8031], ["O", 0.4728, 0.7603, 0.6973], ["O", 0.1486, 0.8418, 0.965], ["Si", 0.413, 0.1217, 0.9355], ["Ti", 0.3034, 0.5903, 0.687], ["Si", 0.6179, 0.0859, 0.7426], ["Si", 0.3501, 0.5372, 0.888], ["O", 0.3399, 0.0251, 0.8055], ["N", 0.2128, 0.8026, 0.7628], ["O", 0.3302, 0.6542, 0.6455], ["O", 0.0163, 0.023, 0.6418], ["O", 0.8268, 0.684, 0.6422], ["N", 0.8224, 0.1291, 0.9621], ["O", 0.8521, 0.1655, 0.6433], ["Si", 0.3482, 0.9687, 0.7724], ["O", 0.9452, 0.8756, 0.6856], ["O", 0.7438, 0.923, 0.7063], ["N", 0.8516, 0.3545, 0.8541], ["N", 0.4238, 0.1807, 0.8588], ["O", 0.9644, 0.3859, 0.6811], ["O", 0.8616, 0.2234, 0.8023], ["Si", 0.5287, 0.4889, 0.68], ["O", 0.0248, 0.5488, 0.6403], ["O", 0.5151, 0.682, 0.9124], ["N", 0.3247, 0.6312, 0.8602], ["N", 0.7806, 0.4564, 0.811], ["Si", 0.0916, 0.3223, 0.9202], ["N", 0.0691, 0.2814, 0.7619], ["Si", 0.7769, 0.2885, 0.8196], ["O", 0.1132, 0.1792, 0.9156], ["Si", 0.9104, 0.169, 0.773], ["O", 0.4228, 0.4394, 0.8786], ["O", 0.9756, 0.1562, 0.6889], ["O", 0.5345, 0.492, 0.6442], ["Si", 0.8868, 0.664, 0.8955], ["O", 0.6184, 0.5989, 0.8011], ["Si", 0.0684, 0.7019, 0.7853], ["Si", 0.6395, 0.4619, 0.7924], ["O", 0.494, 0.0732, 0.9626], ["N", 0.5109, 0.3524, 0.7039], ["O", 0.6085, 0.1624, 0.8196], ["Si", 0.2102, 0.0265, 0.7253], ["O", 0.9802, 0.7964, 0.7924], ["N", 0.8545, 0.6668, 0.9637], ["O", 0.0029, 0.8055, 0.9149], ["O", 0.9766, 0.4951, 0.9644], ["Si", 0.9773, 0.9193, 0.773], ["Si", 0.4663, 0.796, 0.8479], ["Si", 0.506, 0.6738, 0.9499], ["O", 0.6052, 0.2267, 0.7506], ["Si", 0.1455, 0.1476, 0.9489], ["O", 0.6167, 0.8369, 0.8656], ["Si", 0.8369, 0.7067, 0.678], ["Si", 0.617, 0.7614, 0.7127], ["N", 0.1532, 0.8441, 0.6447], ["Ti", 0.4137, 0.9204, 0.6846], ["O", 0.4993, 0.5271, 0.9629], ["O", 0.4986, 0.2833, 0.9151], ["O", 0.3174, 0.1569, 0.6437], ["O", 0.3224, 0.5393, 0.7826], ["N", 0.2611, 0.9462, 0.6992]]}, "structure_after_r2scan": {"lattice_angstrom": [[9.228, 5.328, 0.0], [-9.228, 5.328, 0.0], [0.0, 0.0, 45.073]], "sites_fractional": [["Si", 0.0076, 0.5103, 0.6049], ["Si", 0.1667, 0.8349, 0.6073], ["Si", 0.004, 0.0036, 0.6058], ["Si", 0.1647, 0.3347, 0.6079], ["Si", 0.3371, 0.666, 0.6099], ["Si", 0.3345, 0.1667, 0.6077], ["Si", 0.5062, 0.4977, 0.6088], ["Si", 0.6733, 0.8386, 0.6089], ["Si", 0.4977, 0.9979, 0.6102], ["Si", 0.6814, 0.3395, 0.6113], ["Si", 0.8333, 0.6714, 0.6064], ["Si", 0.836, 0.1658, 0.6064], ["C", 0.1756, 0.6725, 0.593], ["C", 0.3351, 0.001, 0.5942], ["C", 0.1706, 0.1718, 0.5935], ["C", 0.3367, 0.4986, 0.5958], ["C", 0.5029, 0.8345, 0.5958], ["C", 0.5076, 0.3321, 0.5958], ["C", 0.6655, 0.6682, 0.594], ["C", 0.8367, 0.002, 0.5928], ["C", 0.6676, 0.1669, 0.5963], ["C", 0.8365, 0.5043, 0.5938], ["C", 0.001, 0.8354, 0.5929], ["C", 0.0003, 0.337, 0.5935], ["Si", 0.1691, 0.6684, 0.5518], ["Si", 0.3337, 0.9998, 0.5524], ["Si", 0.1675, 0.1679, 0.5519], ["Si", 0.3341, 0.4997, 0.5529], ["Si", 0.5001, 0.8333, 0.5531], ["Si", 0.5019, 0.3327, 0.553], ["Si", 0.6658, 0.6671, 0.5523], ["Si", 0.8335, 0.9998, 0.5516], ["Si", 0.6659, 0.1667, 0.553], ["Si", 0.8329, 0.5002, 0.552], ["Si", 0.0, 0.8335, 0.5516], ["Si", 1.0, 0.3338, 0.5517], ["C", 0.1667, 0.5, 0.5383], ["C", 0.3333, 0.8333, 0.5383], ["C", 0.1667, 1.0, 0.5383], ["C", 0.3333, 0.3333, 0.5383], ["C", 0.5, 0.6667, 0.5383], ["C", 0.5, 0.1667, 0.5383], ["C", 0.6667, 0.5, 0.5383], ["C", 0.8333, 0.8333, 0.5383], ["C", 0.6667, 1.0, 0.5383], ["C", 0.8333, 0.3333, 0.5383], ["C", 0.0, 0.6667, 0.5383], ["C", 0.0, 0.1667, 0.5383], ["Si", 0.1667, 0.5, 0.4963], ["Si", 0.3333, 0.8333, 0.4963], ["Si", 0.1667, 1.0, 0.4963], ["Si", 0.3333, 0.3333, 0.4963], ["Si", 0.5, 0.6667, 0.4963], ["Si", 0.5, 0.1667, 0.4963], ["Si", 0.6667, 0.5, 0.4963], ["Si", 0.8333, 0.8333, 0.4963], ["Si", 0.6667, 1.0, 0.4963], ["Si", 0.8333, 0.3333, 0.4963], ["Si", 0.0, 0.6667, 0.4963], ["Si", 0.0, 0.1667, 0.4963], ["C", 0.1667, 0.6667, 0.4823], ["C", 0.3333, 0.0, 0.4823], ["C", 0.1667, 0.1667, 0.4823], ["C", 0.3333, 0.5, 0.4823], ["C", 0.5, 0.8333, 0.4823], ["C", 0.5, 0.3333, 0.4823], ["C", 0.6667, 0.6667, 0.4823], ["C", 0.8333, 0.0, 0.4823], ["C", 0.6667, 0.1667, 0.4823], ["C", 0.8333, 0.5, 0.4823], ["C", 0.0, 0.8333, 0.4823], ["C", 0.0, 0.3333, 0.4823], ["Si", 0.1667, 0.6667, 0.4404], ["Si", 0.3333, 0.0, 0.4404], ["Si", 0.1667, 0.1667, 0.4404], ["Si", 0.3333, 0.5, 0.4404], ["Si", 0.5, 0.8333, 0.4404], ["Si", 0.5, 0.3333, 0.4404], ["Si", 0.6667, 0.6667, 0.4404], ["Si", 0.8333, 0.0, 0.4404], ["Si", 0.6667, 0.1667, 0.4404], ["Si", 0.8333, 0.5, 0.4404], ["Si", 0.0, 0.8333, 0.4404], ["Si", 0.0, 0.3333, 0.4404], ["C", 1.0, 0.5, 0.4266], ["C", 0.1667, 0.8333, 0.4266], ["C", 0.0, 0.0, 0.4266], ["C", 0.1667, 0.3333, 0.4266], ["C", 0.3333, 0.6667, 0.4266], ["C", 0.3333, 0.1667, 0.4266], ["C", 0.5, 0.5, 0.4266], ["C", 0.6667, 0.8333, 0.4266], ["C", 0.5, 1.0, 0.4266], ["C", 0.6667, 0.3333, 0.4266], ["C", 0.8333, 0.6667, 0.4266], ["C", 0.8333, 0.1667, 0.4266], ["Si", 1.0, 0.5, 0.3845], ["Si", 0.1667, 0.8333, 0.3845], ["Si", 0.0, 0.0, 0.3845], ["Si", 0.1667, 0.3333, 0.3845], ["Si", 0.3333, 0.6667, 0.3845], ["Si", 0.3333, 0.1667, 0.3845], ["Si", 0.5, 0.5, 0.3845], ["Si", 0.6667, 0.8333, 0.3845], ["Si", 0.5, 1.0, 0.3845], ["Si", 0.6667, 0.3333, 0.3845], ["Si", 0.8333, 0.6667, 0.3845], ["Si", 0.8333, 0.1667, 0.3845], ["C", 0.1667, 0.6667, 0.3706], ["C", 0.3333, 0.0, 0.3706], ["C", 0.1667, 0.1667, 0.3706], ["C", 0.3333, 0.5, 0.3706], ["C", 0.5, 0.8333, 0.3706], ["C", 0.5, 0.3333, 0.3706], ["C", 0.6667, 0.6667, 0.3706], ["C", 0.8333, 0.0, 0.3706], ["C", 0.6667, 0.1667, 0.3706], ["C", 0.8333, 0.5, 0.3706], ["C", 0.0, 0.8333, 0.3706], ["C", 0.0, 0.3333, 0.3706], ["H", 0.1667, 0.6667, 0.3468], ["H", 0.3333, 0.0, 0.3468], ["H", 0.1667, 0.1667, 0.3468], ["H", 0.3333, 0.5, 0.3468], ["H", 0.5, 0.8333, 0.3468], ["H", 0.5, 0.3333, 0.3468], ["H", 0.6667, 0.6667, 0.3468], ["H", 0.8333, 0.0, 0.3468], ["H", 0.6667, 0.1667, 0.3468], ["H", 0.8333, 0.5, 0.3468], ["H", 0.0, 0.8333, 0.3468], ["H", 0.0, 0.3333, 0.3468], ["Si", 0.9951, 0.4956, 0.0006], ["Si", 0.1637, 0.8318, 0.001], ["Si", 0.9918, 0.991, 0.002], ["Si", 0.1578, 0.327, 0.9999], ["Si", 0.3352, 0.6679, 0.999], ["Si", 0.3272, 0.1616, 0.9986], ["Si", 0.4969, 0.498, 0.9996], ["Si", 0.6621, 0.8293, 0.0015], ["Si", 0.4983, 0.0133, 0.9972], ["Si", 0.6684, 0.3346, 0.0007], ["Si", 0.8306, 0.662, 0.0018], ["Si", 0.8268, 0.1563, 0.9977], ["C", 0.1661, 0.6643, 0.0126], ["C", 0.3295, 0.9988, 0.0138], ["C", 0.1615, 0.1625, 0.0134], ["C", 0.3279, 0.4957, 0.0129], ["C", 0.4975, 0.8387, 0.0127], ["C", 0.4959, 0.3299, 0.0122], ["C", 0.6625, 0.662, 0.0147], ["C", 0.8294, 0.9942, 0.015], ["C", 0.6667, 0.1674, 0.0134], ["C", 0.832, 0.4984, 0.0159], ["C", 0.9969, 0.8298, 0.0154], ["C", 0.9947, 0.3284, 0.0131], ["Si", 0.1671, 0.6662, 0.0554], ["Si", 0.3332, 0.0, 0.0556], ["Si", 0.1658, 0.1657, 0.0558], ["Si", 0.3319, 0.499, 0.0554], ["Si", 0.4995, 0.8355, 0.0551], ["Si", 0.4991, 0.3325, 0.0552], ["Si", 0.666, 0.6655, 0.0562], ["Si", 0.8325, 0.9989, 0.0563], ["Si", 0.6669, 0.1665, 0.0552], ["Si", 0.833, 0.4995, 0.0566], ["Si", 0.9992, 0.8328, 0.0566], ["Si", 0.9986, 0.3321, 0.0554], ["C", 0.1667, 0.5, 0.0697], ["C", 0.3333, 0.8333, 0.0697], ["C", 0.1667, 1.0, 0.0697], ["C", 0.3333, 0.3333, 0.0697], ["C", 0.5, 0.6667, 0.0697], ["C", 0.5, 0.1667, 0.0697], ["C", 0.6667, 0.5, 0.0697], ["C", 0.8333, 0.8333, 0.0697], ["C", 0.6667, 1.0, 0.0697], ["C", 0.8333, 0.3333, 0.0697], ["C", 0.0, 0.6667, 0.0697], ["C", 0.0, 0.1667, 0.0697], ["Si", 0.1667, 0.5, 0.1117], ["Si", 0.3333, 0.8333, 0.1117], ["Si", 0.1667, 1.0, 0.1117], ["Si", 0.3333, 0.3333, 0.1117], ["Si", 0.5, 0.6667, 0.1117], ["Si", 0.5, 0.1667, 0.1117], ["Si", 0.6667, 0.5, 0.1117], ["Si", 0.8333, 0.8333, 0.1117], ["Si", 0.6667, 1.0, 0.1117], ["Si", 0.8333, 0.3333, 0.1117], ["Si", 0.0, 0.6667, 0.1117], ["Si", 0.0, 0.1667, 0.1117], ["C", 0.1667, 0.6667, 0.1257], ["C", 0.3333, 0.0, 0.1257], ["C", 0.1667, 0.1667, 0.1257], ["C", 0.3333, 0.5, 0.1257], ["C", 0.5, 0.8333, 0.1257], ["C", 0.5, 0.3333, 0.1257], ["C", 0.6667, 0.6667, 0.1257], ["C", 0.8333, 0.0, 0.1257], ["C", 0.6667, 0.1667, 0.1257], ["C", 0.8333, 0.5, 0.1257], ["C", 0.0, 0.8333, 0.1257], ["C", 0.0, 0.3333, 0.1257], ["Si", 0.1667, 0.6667, 0.1676], ["Si", 0.3333, 0.0, 0.1676], ["Si", 0.1667, 0.1667, 0.1676], ["Si", 0.3333, 0.5, 0.1676], ["Si", 0.5, 0.8333, 0.1676], ["Si", 0.5, 0.3333, 0.1676], ["Si", 0.6667, 0.6667, 0.1676], ["Si", 0.8333, 0.0, 0.1676], ["Si", 0.6667, 0.1667, 0.1676], ["Si", 0.8333, 0.5, 0.1676], ["Si", 0.0, 0.8333, 0.1676], ["Si", 0.0, 0.3333, 0.1676], ["C", 1.0, 0.5, 0.1814], ["C", 0.1667, 0.8333, 0.1814], ["C", 0.0, 0.0, 0.1814], ["C", 0.1667, 0.3333, 0.1814], ["C", 0.3333, 0.6667, 0.1814], ["C", 0.3333, 0.1667, 0.1814], ["C", 0.5, 0.5, 0.1814], ["C", 0.6667, 0.8333, 0.1814], ["C", 0.5, 1.0, 0.1814], ["C", 0.6667, 0.3333, 0.1814], ["C", 0.8333, 0.6667, 0.1814], ["C", 0.8333, 0.1667, 0.1814], ["Si", 1.0, 0.5, 0.2234], ["Si", 0.1667, 0.8333, 0.2234], ["Si", 0.0, 0.0, 0.2234], ["Si", 0.1667, 0.3333, 0.2234], ["Si", 0.3333, 0.6667, 0.2234], ["Si", 0.3333, 0.1667, 0.2234], ["Si", 0.5, 0.5, 0.2234], ["Si", 0.6667, 0.8333, 0.2234], ["Si", 0.5, 1.0, 0.2234], ["Si", 0.6667, 0.3333, 0.2234], ["Si", 0.8333, 0.6667, 0.2234], ["Si", 0.8333, 0.1667, 0.2234], ["C", 0.1667, 0.6667, 0.2374], ["C", 0.3333, 0.0, 0.2374], ["C", 0.1667, 0.1667, 0.2374], ["C", 0.3333, 0.5, 0.2374], ["C", 0.5, 0.8333, 0.2374], ["C", 0.5, 0.3333, 0.2374], ["C", 0.6667, 0.6667, 0.2374], ["C", 0.8333, 0.0, 0.2374], ["C", 0.6667, 0.1667, 0.2374], ["C", 0.8333, 0.5, 0.2374], ["C", 0.0, 0.8333, 0.2374], ["C", 0.0, 0.3333, 0.2374], ["H", 0.1667, 0.6667, 0.2612], ["H", 0.3333, 0.0, 0.2612], ["H", 0.1667, 0.1667, 0.2612], ["H", 0.3333, 0.5, 0.2612], ["H", 0.5, 0.8333, 0.2612], ["H", 0.5, 0.3333, 0.2612], ["H", 0.6667, 0.6667, 0.2612], ["H", 0.8333, 0.0, 0.2612], ["H", 0.6667, 0.1667, 0.2612], ["H", 0.8333, 0.5, 0.2612], ["H", 0.0, 0.8333, 0.2612], ["H", 0.0, 0.3333, 0.2612], ["O", 0.0428, 0.9116, 0.7412], ["Si", 0.3307, 0.2977, 0.7118], ["Si", 0.8187, 0.481, 0.8484], ["Ti", 0.5085, 0.6524, 0.7864], ["Si", 0.0794, 0.6755, 0.6636], ["O", 0.4836, 0.9866, 0.6466], ["O", 0.7545, 0.3609, 0.7088], ["N", 0.3721, 0.8695, 0.8575], ["O", 0.7815, 0.9309, 0.9127], ["O", 0.9016, 0.9843, 0.783], ["O", 0.1365, 0.3324, 0.6444], ["Si", 0.2205, 0.4046, 0.7568], ["O", 0.6155, 0.112, 0.8879], ["O", 0.7581, 0.6934, 0.8889], ["Ti", 0.1826, 0.691, 0.8552], ["Si", 0.4325, 0.0247, 0.8803], ["Si", 0.799, 0.9712, 0.9478], ["O", 0.6598, 0.4599, 0.7566], ["O", 0.7708, 0.0912, 0.751], ["Ti", 0.8478, 0.9691, 0.673], ["O", 0.9797, 0.5451, 0.762], ["N", 0.6609, 0.8153, 0.9631], ["O", 0.491, 0.9445, 0.7636], ["N", 0.3006, 0.1498, 0.9598], ["N", 0.2023, 0.129, 0.7032], ["Si", 0.626, 0.3441, 0.7299], ["N", 0.9238, 0.6043, 0.6854], ["O", 0.3656, 0.6722, 0.9629], ["N", 0.8346, 0.4896, 0.9132], ["O", 0.5845, 0.711, 0.7483], ["N", 0.2266, 0.4717, 0.913], ["Ti", 0.121, 0.6226, 0.7324], ["N", 0.6642, 0.6355, 0.6932], ["Si", 0.8337, 0.4185, 0.6777], ["N", 0.336, 0.9807, 0.911], ["N", 0.3492, 0.4346, 0.6884], ["O", 0.6907, 0.3636, 0.9649], ["O", 0.6609, 0.4264, 0.8663], ["O", 0.3316, 0.3499, 0.7451], ["O", 0.9316, 0.2717, 0.9113], ["Si", 0.6785, 0.7844, 0.8942], ["O", 0.5071, 0.7796, 0.8134], ["Ti", 0.172, 0.0125, 0.6668], ["Si", 0.9991, 0.8138, 0.9498], ["Si", 0.8362, 0.4973, 0.95], ["N", 0.216, 0.523, 0.7295], ["O", 0.1245, 0.6531, 0.8168], ["N", 0.9622, 0.6387, 0.8626], ["O", 0.1884, 0.6748, 0.6894], ["Si", 0.99, 0.2613, 0.6643], ["N", 0.9851, 0.9735, 0.9603], ["O", 0.135, 0.2856, 0.9624], ["Ti", 0.7826, 0.2854, 0.8942], ["Si", 0.4963, 0.3189, 0.8801], ["O", 0.565, 0.024, 0.7079], ["O", 0.7014, 0.8602, 0.6447], ["O", 0.7255, 0.3582, 0.6481], ["Si", 0.4589, 0.1511, 0.8222], ["O", 0.3163, 0.0597, 0.7532], ["O", 0.4879, 0.2924, 0.8028], ["O", 0.4718, 0.7443, 0.6981], ["O", 0.1473, 0.8367, 0.965], ["Si", 0.4104, 0.1106, 0.9357], ["Ti", 0.3034, 0.578, 0.6868], ["Si", 0.6151, 0.0673, 0.7425], ["Si", 0.3443, 0.516, 0.8868], ["O", 0.3387, 0.0009, 0.8058], ["N", 0.2072, 0.7778, 0.7629], ["O", 0.3325, 0.6536, 0.646], ["O", 0.0144, 0.0145, 0.642], ["O", 0.8218, 0.675, 0.642], ["N", 0.8198, 0.1214, 0.9617], ["O", 0.8496, 0.1604, 0.643], ["Si", 0.3436, 0.9445, 0.7725], ["O", 0.9422, 0.8628, 0.6852], ["O", 0.7442, 0.9073, 0.7071], ["N", 0.8469, 0.3354, 0.8552], ["N", 0.4222, 0.1617, 0.8588], ["O", 0.9591, 0.3741, 0.6815], ["O", 0.859, 0.1981, 0.8043], ["Si", 0.5225, 0.4736, 0.6802], ["O", 0.0253, 0.5393, 0.6406], ["O", 0.5204, 0.6714, 0.9127], ["N", 0.3228, 0.612, 0.8594], ["N", 0.7776, 0.4339, 0.8113], ["Si", 0.0924, 0.3145, 0.9204], ["N", 0.0653, 0.2649, 0.7633], ["Si", 0.7746, 0.2666, 0.8206], ["O", 0.1143, 0.1717, 0.9154], ["Si", 0.9069, 0.148, 0.7741], ["O", 0.419, 0.4198, 0.8784], ["O", 0.9742, 0.1459, 0.6885], ["O", 0.5273, 0.4831, 0.6444], ["Si", 0.8873, 0.6521, 0.8952], ["O", 0.6154, 0.5764, 0.8021], ["Si", 0.0635, 0.6778, 0.7856], ["Si", 0.6363, 0.4397, 0.7927], ["O", 0.4932, 0.0662, 0.9628], ["N", 0.5055, 0.3362, 0.7037], ["O", 0.6065, 0.1403, 0.8202], ["Si", 0.2078, 0.0052, 0.7254], ["O", 0.973, 0.7697, 0.7919], ["N", 0.8539, 0.6606, 0.9636], ["O", 0.0027, 0.7938, 0.9147], ["O", 0.9748, 0.4885, 0.9645], ["Si", 0.9716, 0.8937, 0.7726], ["Si", 0.4642, 0.7785, 0.848], ["Si", 0.5061, 0.6673, 0.9496], ["O", 0.5998, 0.2071, 0.7498], ["Si", 0.1448, 0.1397, 0.9488], ["O", 0.6155, 0.8225, 0.8655], ["Si", 0.8326, 0.6941, 0.6777], ["Si", 0.6159, 0.7458, 0.7135], ["N", 0.1534, 0.8331, 0.6454], ["Ti", 0.4152, 0.9103, 0.6838], ["O", 0.4986, 0.5214, 0.9633], ["O", 0.5006, 0.2699, 0.9149], ["O", 0.3138, 0.1492, 0.6439], ["O", 0.3226, 0.5184, 0.7834], ["N", 0.2659, 0.9353, 0.6983]]}, "definitions": "The barrier for holes is the channel's valence edge less the insulator's, and that for electrons is the insulator's conduction edge less the channel's. By our own rule, the glass's valence edge passes over one filled level for every 20 anions, which in oxides usually puts it 0.2 to 0.7 eV under the highest, and with nitrogen can put it further. Its conduction edge passes over up to as many empty levels that are spread over fewer than ten atoms.", "run_times": ["r²SCAN and HSE06 on the channel's crystal (8 atoms): 8 s on 16 vCPUs (Intel Xeon).", "melt, quench and vibrations of the glass with PET-MAD, 6 runs (123 atoms): 1,747 to 1,955 s each on 4 vCPUs (AMD EPYC).", "r²SCAN relaxation of the glass in the DFT code, 6 runs (123 atoms): 165 to 798 s each on 16 vCPUs (Intel Xeon).", "levels of the glass in the DFT code, once with HSE06 and twice with dielectric-dependent PBE0, 6 runs (123 atoms): 426 to 1,666 s each on 16 vCPUs (Intel Xeon).", "melt and quench of the insulator on the channel with PET-MAD, 10 runs (288 atoms): 859 to 1,303 s each on 16 vCPUs (AMD EPYC, Intel Xeon).", "r²SCAN relaxation of the stack in the DFT code, 10 runs (384 atoms): 230 to 464 s each on 16 vCPUs (Intel Xeon)."]}